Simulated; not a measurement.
{"material": "TiNBr on MoS₂", "family": "stacked monolayers of unlike semiconductors", "design": {"first": "MoS2", "second": "TiNBr"}, "what": "The band offsets of one monolayer on another. The barrier for an electron is the second sheet's conduction edge less the first's, and for a hole the first's valence edge less the second's. Where a sheet's two faces are of different elements, the one named last faces the other sheet. A polar sheet's free structure may be given either way up. No sheet's stability was tested. Structures are Cartesian, in Å.", "method": "Each free sheet is relaxed in r²SCAN+rVV10 within its structure type, after a rough relaxation in PBEsol. Its band edges against the vacuum are HSE06's, with r²SCAN's shift by spin–orbit coupling. A slightly strained common cell, relaxed in r²SCAN+rVV10, adds the dipole that joining makes. It stands for a twisted or incommensurate stack, on which the spacing and binding depend. The sheets' mixing of states and screening of each other are left out, as are excitons, and an alloy is one ordered cell. All is in VASP, without spin polarisation.", "check_against_measurements": {"summary": "No barrier for electrons was scored against a measurement in this family. Five between dichalcogenides of Mo, W or Pt were missed by 0.07 eV on average (Baranowski 2017, Li 2021, Catanzaro 2023, Zhao 2024, Zhang 2025). The one that was found for another sheet, from MoS₂ into BN, is converted from two measurements for holes that disagree (Xing 2020, Huberich 2026), and the calculation is 1.3 eV under their mean. The barrier for holes failed its check, mostly through doubtful measurements that it missed by up to 2.8 eV, as from WSe₂ into SnS₂ (Zribi 2019). It was 0.4 to 0.5 eV too small into BN from three dichalcogenides (Ulstrup 2019, Sushko 2020, Magorrian 2022), and 0.4 too large from MoSe₂ into PbI₂ (Xiao 2020). From WS₂ into GaS it is 0.97 eV, against 0.58 for stoichiometric GaS and 0.92 for a sulphur-poor film (Lu 2021). The least change below is a guess from those misses. No binding energy was checked.", "properties": {"barrier for electrons": {"bar": "unchecked", "least_change_taken_as_resolved": "0.6 eV"}}, "failed": {"barrier for holes": "an error in a change of 1.12 eV, against a bar of 0.35 and 1.07 for predicting no change, mostly through three doubtful measurements among nine"}}, "first": {"name": "MoS2", "formula": "MoS2", "structure_type": "trigonal prisms, like MoS₂", "edges_against_the_facing_vacuum_eV": {"r2SCAN": {"valence": -6.111, "conduction": -4.344}, "HSE06": {"valence": -6.361, "conduction": -4.207}, "HSE06_with_spin_orbit_shift": {"valence": -6.286, "conduction": -4.212}}, "edges_in_this_cell's_zone": ["K", "K"], "gap_eV": 2.074, "least_direct_gap_eV": 2.074, "vacuum_rise_from_far_to_facing_side_eV": 0.0, "before_relaxing": {"symbols": ["S", "Mo", "S"], "cell": [[3.1571, 0.0, 0.0], [-1.57855, 2.734129, 0.0], [0.0, 0.0, 17.153204]], "positions": [[-0.0, 1.822753, 7.0], [0.0, 0.0, 8.576602], [-0.0, 1.822753, 10.153204]]}, "relaxed": {"symbols": ["S", "Mo", "S"], "cell": [[3.174149, 0.0, 0.0], [-1.587075, 2.748894, 0.0], [0.0, 0.0, 17.111484]], "positions": [[-0.0, 1.832596, 7.0], [-0.0, 0.0, 8.555742], [-0.0, 1.832596, 10.111484]]}}, "second": {"name": "TiNBr", "formula": "TiNBr", "structure_type": "rectangular, like FeOCl", "edges_against_the_facing_vacuum_eV": {"r2SCAN": {"valence": -6.545, "conduction": -5.611}, "HSE06": {"valence": -6.939, "conduction": -5.342}, "HSE06_with_spin_orbit_shift": {"valence": -6.931, "conduction": -5.334}}, "edges_in_this_cell's_zone": ["Γ", "Γ"], "gap_eV": 1.597, "least_direct_gap_eV": 1.597, "vacuum_rise_from_far_to_facing_side_eV": -0.0, "before_relaxing": {"symbols": ["Ti", "Ti", "N", "Br", "N", "Br"], "cell": [[3.349, 0.0, 0.0], [0.0, 3.927, 0.0], [0.0, 0.0, 19.49912]], "positions": [[0.0, 0.0, 10.41612], [1.6745, 1.9635, 9.083], [0.0, 1.9635, 10.16616], [1.6745, 0.0, 12.49912], [1.6745, 0.0, 9.33296], [0.0, 1.9635, 7.0]]}, "relaxed": {"symbols": ["Ti", "Ti", "N", "Br", "N", "Br"], "cell": [[3.354744, 0.0, 0.0], [0.0, 3.920715, 0.0], [0.0, 0.0, 19.479949]], "positions": [[0.0, 0.0, 10.496397], [1.677372, 1.960358, 8.983553], [0.0, 1.960358, 10.085304], [1.677372, 0.0, 12.479949], [1.677372, 0.0, 9.394645], [0.0, 1.960358, 7.0]]}}, "alignment": "type II, with electrons in TiNBr and holes in MoS₂, 0.87 eV apart", "barriers_from_first_into_second_eV": {"electron": -1.206, "hole": 0.729}, "stack": {"principal_strains": [[0.0193, -0.0159], [0.0167, -0.0182]], "spacing_A": 3.431, "rigid_binding_meV_per_A2": 13.58, "rise_of_second_sheet_by_the_dipole_eV": -0.084, "before_relaxing": {"symbols": ["S", "Mo", "S", "S", "Mo", "S", "S", "Mo", "S", "S", "Mo", "S", "S", "Mo", "S", "S", "Mo", "S", "S", "Mo", "S", "S", "Mo", "S", "S", "Mo", "S", "S", "Mo", "S", "S", "Mo", "S", "S", "Mo", "S", "Ti", "Ti", "N", "Br", "N", "Br", "Ti", "Ti", "N", "Br", "N", "Br", "Ti", "Ti", "N", "Br", "N", "Br", "Ti", "Ti", "N", "Br", "N", "Br", "Ti", "Ti", "N", "Br", "N", "Br", "Ti", "Ti", "N", "Br", "N", "Br", "Ti", "Ti", "N", "Br", "N", "Br", "Ti", "Ti", "N", "Br", "N", "Br"], "cell": [[8.463714, 0.0, 0.0], [2.828281, 12.409311, 0.0], [0.0, 0.0, 25.966433]], "positions": [[8.782662, 9.651686, 7.0], [8.235067, 11.375202, 8.555742], [8.782662, 9.651686, 10.111484], [5.725734, 8.617577, 7.0], [5.178139, 10.341092, 8.555742], [5.725734, 8.617577, 10.111484], [8.075592, 6.549358, 7.0], [7.527997, 8.272874, 8.555742], [8.075592, 6.549358, 10.111484], [2.668806, 7.583468, 7.0], [2.121211, 9.306983, 8.555742], [2.668806, 7.583468, 10.111484], [5.018664, 5.515249, 7.0], [4.471069, 7.238765, 8.555742], [5.018664, 5.515249, 10.111484], [7.368522, 3.447031, 7.0], [6.820926, 5.170546, 8.555742], [7.368522, 3.447031, 10.111484], [1.961736, 4.48114, 7.0], [1.414141, 6.204655, 8.555742], [1.961736, 4.48114, 10.111484], [4.311594, 2.412921, 7.0], [3.763998, 4.136437, 8.555742], [4.311594, 2.412921, 10.111484], [6.661451, 0.344703, 7.0], [6.113856, 2.068218, 8.555742], [6.661451, 0.344703, 10.111484], [1.254666, 1.378812, 7.0], [0.70707, 3.102328, 8.555742], [1.254666, 1.378812, 10.111484], [6.432805, 11.719905, 7.0], [3.056928, 1.034109, 8.555742], [6.432805, 11.719905, 10.111484], [3.375877, 10.685795, 7.0], [0.0, 0.0, 8.555742], [3.375877, 10.685795, 10.111484], [4.547139, 9.476983, 15.470036], [7.015283, 8.701401, 16.98288], [6.310854, 10.252565, 15.881129], [5.251568, 7.925819, 13.486484], [5.251568, 7.925819, 16.571788], [6.310854, 10.252565, 18.966433], [8.074567, 11.028147, 15.470036], [10.542711, 10.252565, 16.98288], [9.838281, 11.803729, 15.881129], [8.778996, 9.476983, 13.486484], [8.778996, 9.476983, 16.571788], [9.838281, 11.803729, 18.966433], [2.42857, 4.823492, 15.470036], [4.896713, 4.04791, 16.98288], [4.192284, 5.599074, 15.881129], [3.132999, 3.272328, 13.486484], [3.132999, 3.272328, 16.571788], [4.192284, 5.599074, 18.966433], [5.955997, 6.374655, 15.470036], [8.424141, 5.599074, 16.98288], [7.719712, 7.150238, 15.881129], [6.660426, 4.823492, 13.486484], [6.660426, 4.823492, 16.571788], [7.719712, 7.150238, 18.966433], [9.483425, 7.925819, 15.470036], [3.487855, 7.150238, 16.98288], [2.783426, 8.701401, 15.881129], [1.724141, 6.374655, 13.486484], [1.724141, 6.374655, 16.571788], [2.783426, 8.701401, 18.966433], [0.31, 0.17, 15.470036], [5.606425, 11.803729, 16.98288], [2.073714, 0.945582, 15.881129], [3.84271, 11.028147, 13.486484], [3.84271, 11.028147, 16.571788], [2.073714, 0.945582, 18.966433], [3.837428, 1.721164, 15.470036], [6.305571, 0.945582, 16.98288], [5.601142, 2.496746, 15.881129], [4.541857, 0.17, 13.486484], [4.541857, 0.17, 16.571788], [5.601142, 2.496746, 18.966433], [7.364856, 3.272328, 15.470036], [1.369285, 2.496746, 16.98288], [9.12857, 4.04791, 15.881129], [8.069285, 1.721164, 13.486484], [8.069285, 1.721164, 16.571788], [9.12857, 4.04791, 18.966433]]}, "relaxed": {"symbols": ["S", "Mo", "S", "S", "Mo", "S", "S", "Mo", "S", "S", "Mo", "S", "S", "Mo", "S", "S", "Mo", "S", "S", "Mo", "S", "S", "Mo", "S", "S", "Mo", "S", "S", "Mo", "S", "S", "Mo", "S", "S", "Mo", "S", "Ti", "Ti", "N", "Br", "N", "Br", "Ti", "Ti", "N", "Br", "N", "Br", "Ti", "Ti", "N", "Br", "N", "Br", "Ti", "Ti", "N", "Br", "N", "Br", "Ti", "Ti", "N", "Br", "N", "Br", "Ti", "Ti", "N", "Br", "N", "Br", "Ti", "Ti", "N", "Br", "N", "Br", "Ti", "Ti", "N", "Br", "N", "Br"], "cell": [[8.463714, 0.0, 0.0], [2.828281, 12.409311, 0.0], [0.0, 0.0, 26.01862]], "positions": [[8.781085, 9.647542, 7.00024], [8.235585, 11.383042, 8.554996], [8.781414, 9.648264, 10.09866], [5.72515, 8.614154, 7.001665], [5.178852, 10.349034, 8.55238], [5.726647, 8.619071, 10.103833], [8.07475, 6.545887, 7.004974], [7.529079, 8.27886, 8.554443], [8.073606, 6.548427, 10.116803], [2.667818, 7.579301, 7.003278], [2.122168, 9.312569, 8.552178], [2.669649, 7.583835, 10.113353], [5.017956, 5.512312, 7.004097], [4.472239, 7.2459, 8.557506], [5.016577, 5.514027, 10.115883], [7.367602, 3.443154, 7.004593], [6.821745, 5.177189, 8.560011], [7.367515, 3.441344, 10.112168], [1.959995, 4.477035, 7.004086], [1.414844, 6.211492, 8.559958], [1.95892, 4.47746, 10.114053], [4.311303, 2.410666, 7.0042], [3.764748, 4.143606, 8.559233], [4.31359, 2.408789, 10.111585], [6.660913, 0.343148, 7.003568], [6.115442, 2.074227, 8.558204], [6.660327, 0.340534, 10.115019], [1.253677, 1.376226, 7.004124], [9.171925, 3.108277, 8.558841], [1.257298, 1.374353, 10.114706], [6.432357, 11.718198, 7.001033], [3.058427, 1.040642, 8.557718], [6.42958, 11.714624, 10.10992], [3.373766, 10.682325, 7.0], [0.000626, 0.007095, 8.557139], [3.371729, 10.678993, 10.101893], [4.547409, 9.475873, 15.513863], [7.014979, 8.702503, 17.048079], [6.3115, 10.252496, 15.95756], [5.248728, 7.920411, 13.544453], [5.251523, 7.925981, 16.602274], [6.31117, 10.252185, 19.018098], [8.075068, 11.029111, 15.513879], [10.543623, 10.251087, 17.048463], [9.838694, 11.803508, 15.958327], [8.779096, 9.475007, 13.549867], [8.779412, 9.476801, 16.603063], [9.838336, 11.803829, 19.018562], [2.428647, 4.824336, 15.511094], [4.897651, 4.046453, 17.048169], [4.192377, 5.598699, 15.958637], [3.131709, 3.273408, 13.538956], [3.133398, 3.272079, 16.60154], [4.192347, 5.599136, 19.01862], [5.956286, 6.373336, 15.512647], [8.424379, 5.599458, 17.047627], [7.719653, 7.150439, 15.958382], [6.660715, 4.824888, 13.538048], [6.661009, 4.822911, 16.601576], [7.719891, 7.149783, 19.018491], [9.483216, 7.926181, 15.513801], [3.488652, 7.148414, 17.047769], [2.783503, 8.701489, 15.957692], [1.723298, 6.372755, 13.538835], [1.724396, 6.374519, 16.601971], [2.783403, 8.701208, 19.018305], [0.310916, 0.169423, 15.513252], [5.606714, 11.80462, 17.047789], [2.074056, 0.945793, 15.958199], [3.846699, 11.031184, 13.546936], [3.843, 11.028149, 16.602624], [2.073888, 0.945136, 19.018464], [3.837566, 1.722214, 15.511869], [6.306458, 0.944376, 17.047707], [5.601357, 2.49677, 15.957661], [4.544529, 0.172908, 13.540126], [4.541807, 0.17059, 16.602047], [5.60112, 2.496522, 19.01832], [7.36508, 3.271701, 15.510491], [1.369097, 2.498352, 17.04776], [9.129064, 4.047747, 15.957669], [8.068094, 1.721358, 13.537721], [8.068924, 1.721781, 16.601107], [9.12889, 4.047485, 19.018113]]}}, "run_times": ["r²SCAN+rVV10 relaxation of a free sheet in VASP, on 10×10 k-points (3 atoms): 214 s on 16 vCPUs (AMD EPYC).", "r²SCAN and HSE06 bands of a free sheet in VASP, on 18×18 k-points (3 atoms): 207 s on 16 vCPUs (AMD EPYC).", "r²SCAN bands of a free sheet with spin–orbit coupling in VASP, on 36×36 k-points (3 atoms): 238 s on 16 vCPUs (AMD EPYC).", "r²SCAN+rVV10 relaxation of a free sheet in VASP, on 10×8 k-points (6 atoms): 735 s on 16 vCPUs (AMD EPYC).", "r²SCAN and HSE06 bands of a free sheet in VASP, on 14×12 k-points (6 atoms): 1,091 s on 16 vCPUs (Intel Xeon).", "r²SCAN bands of a free sheet with spin–orbit coupling in VASP, on 28×24 k-points (6 atoms): 1,035 s on 16 vCPUs (AMD EPYC).", "r²SCAN+rVV10 search for the stack's spacing in VASP, on 3×2 k-points (84 atoms): 1,050 s on 60 vCPUs (Intel Xeon).", "r²SCAN+rVV10 relaxation of the stack in VASP, on 3×2 k-points (84 atoms): 1,101 s on 60 vCPUs (Intel Xeon).", "r²SCAN+rVV10 energy and dipole of the stack in VASP, on 3×2 k-points (84 atoms): 604 s on 60 vCPUs (AMD EPYC).", "r²SCAN+rVV10 energy and dipole of the stack's lower sheet in VASP, on 3×2 k-points (36 atoms): 456 s on 60 vCPUs (AMD EPYC).", "r²SCAN+rVV10 energy and dipole of the stack's upper sheet in VASP, on 3×2 k-points (48 atoms): 764 s on 60 vCPUs (Intel Xeon)."]}